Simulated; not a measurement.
{"fragment": "ScBr", "formula": "ScBr", "covered_by": "N*, 14 in the cell, or 12.1 a nm²", "face": "Al₃Sc(111)", "about": "Part of a network of reactions for the thermal atomic layer deposition of Al3Sc on itself. The slab was cut from the crystal at rev-vdW-DF2's lattice (a = 4.094 Å), and is 7.3 Å thick, with its lowest 50% of atoms held and Al and Sc outermost. In rev-vdW-DF2 it had the lowest surface energy of 9 endings of 5 low-index faces that aren't polar, each in its smallest cell, at chemical potentials midway between those of the film's equilibria with its two neighbouring solids. In rev-vdW-DF2's tests of this slab with Cl, CO and an adatom, a finer k-mesh than the energies' moved an energy of adsorption by up to 0.03 eV (2.3%), a wider cell (where the site was the same) by 0.04 eV (2.8%), and more held layers by 0.11 eV (7.6%), where the percentages are of those energies' mean size.", "method": "Plane-wave PAW DFT in our DFT code. rev-vdW-DF2 made the structures and vibrations, from starts that learned potentials proposed, and r²SCAN+rVV10, optB88-vdW and RPBE are single points on those structures. optB88-vdW is close kin to rev-vdW-DF2, so their agreement shows little. RPBE has no dispersion, so it binds large fragments too weakly, to the slab and to each other. A star marks what is adsorbed. Energies are electronic, with no zero-point energy unless they say so. PET-MAD ran with D3 dispersion. The slab is Al48Sc16, with its lowest 32 atoms held, in a cell of 1.16 nm² by 25 Å, with a dipole correction. Its k-mesh is 2×2 shifted for structures and 3×3 shifted for energies, which are extrapolated from a Gaussian smearing of 0.2 eV. Each energy had a search for lower electronic states. rev-vdW-DF2's also tested for a magnet, and the other methods have spin only where it found one. In a bond or a structure the slab's atoms are marked (s) and the layer's (l), and z is from the slab's highest atom under the layer alone. Atoms count as bonded within 1.22 times the sum of their covalent radii plus 0.1 Å, and hollows of different stacking aren't told apart. Wavenumbers are with the slab held still, so by the reduced mass the stretch of a bond to one of its atoms is too low, by up to about half where that atom is much the lighter. The layer is held still too, so the stretch of a heavy atom's bond to one of its light atoms can be several times too low. The layer's copies are spectators, and whatever the equation names is added to them. Every structure has that same count, which stay whole on the slab but are arranged anew, and its energy is taken against the layer alone, as its own search arranged it, which needn't be the lowest way. What is added can squeeze the spectators into the rest of a small cell, which can cost more than on a wide face at this coverage. Only a metal atom that is added, bare or in a complex, may bond to spectators, and not if one of its ligands is their like. Any other bond to one counts as another species, and so as another step. Whether such a layer would form, or last at a process's temperature, isn't tested here.", "the_layer_alone_in_rev-vdW-DF2": {"copies_by_their_bonds": {"N to 2 Al and 1 Sc": 7, "N to 3 Al and 1 Sc": 4, "N to 3 Al and 2 Sc": 2, "N to 3 Al": 1}, "copies_under_a_slab_atom": 6, "it_rebuilds_the_face": "It moves atoms of the slab by up to about 1.8 Å."}, "known_errors": ["Against 9 binding energies of H, O and small molecules on Ru, Rh and Ir, derived from measurements, the mean absolute error was 0.33 eV (29% of the mean size) in rev-vdW-DF2, 0.49 (43%) in r²SCAN+rVV10, 0.33 (29%) in optB88-vdW and 0.29 (25%) in RPBE. In rev-vdW-DF2, all of them were too strong. RPBE's error is mostly that of NH₃ and two alkanes, which it binds too weakly or not at all. In rev-vdW-DF2, 7 differences between them of over 0.2 eV (0.61 on average) were 25% off, and 100% had the right sign. So rev-vdW-DF2 missed our pass mark (0.2 eV and 25%, with differences under 50% off and 85% right in sign). Trends between faces are barely tested. No measured case had a halogen, a precursor or a large ligand, or was on Mo or a compound.", "In all 26 whole reactions that were checked against tabulated enthalpies (of metal halides, carbonyls and RuO₄), all four methods put the way from the gaseous precursor to the film too far uphill, by a mean 1.6 to 1.9 eV a molecule (47% to 57% of the mean size). Their spread doesn't show this error, and how it's shared among the steps is unknown.", "That check is of clean faces. Among spectators only two values were checked, water's binding among O on Ru and CO's barrier to burning among O on Rh (with 0.44 of a layer, against the measured 0.5), and the mean absolute error was 0.18 eV (20% of the mean size) in rev-vdW-DF2, 0.33 (37%) in r²SCAN+rVV10, 0.18 (21%) in optB88-vdW and 0.27 (30%) in RPBE. These are too few for a pass.", "A lower arrangement may exist. A fragment that is no step's reactant has seldom had such a start.", "Of 161 random states and tops on covered faces, a search twice as long from another seed found one lower by over 0.1 eV for 29 (18%), by 1.12 eV at most, and only a higher one for 25. It found one for 1 of the 2 that had none.", "In 14 random cases with no spin in the narrower cells, VASP's r²SCAN+rVV10 gave the saddles' heights over their two ends within 0.008 eV of this program's on average (1.0% of their mean size), and 0.04 eV at worst."], "search": "The learned potential PET-MAD relaxed 64 starts, and then 32 changes to the lowest. Some were set aside, as two spectators came within bonding distance (4 starts); one of the slab's atoms left its site (1 start). Another learned potential relaxed the lowest again. DFT relaxed 4 of the proposed structures.", "reaction": "Sc(solid) + HBr(g) → ScBr* + 0.5 H2(g)", "its_energy_eV": {"covered": {"rev-vdW-DF2": -4.87, "r²SCAN+rVV10": -5.21, "optB88-vdW": -4.96, "RPBE": -4.53, "range": "0.68 eV, 14% of their mean size (0.34 eV without RPBE)", "signs": "agree"}, "clean": {"rev-vdW-DF2": -2.36, "r²SCAN+rVV10": -2.56, "optB88-vdW": -2.43, "RPBE": -2.03}}, "rise_from_the_clean_face_eV": {"rev-vdW-DF2": -2.51, "r²SCAN+rVV10": -2.66, "optB88-vdW": -2.52, "RPBE": -2.5, "range": "0.16 eV, 6% of their mean size (0.15 eV without RPBE)", "signs": "agree"}, "in_rev-vdW-DF2": {"bonded": "Sc to 3 Al and 1 Sc; Br to 1 Al; Sc to a spectator's N (×3)", "bonded_on_the_clean_face": "Sc to 3 Al and 1 Sc; Br to 1 Sc", "bonds_to_the_slab_Å": {"Sc1–Sc(s)": [2.74], "Sc1–Al(s)": [3.02, 3.31, 3.44], "Br2–Al(s)": [2.61]}, "own_bonds_Å": {"Sc1–Br2": 2.67}, "bader_charge_e": 1.02, "bader_charges_e": {"Sc1": 1.79, "Br2": -0.77}, "work_function_eV": {"the_layer_alone": 4.31, "with_it": 4.0}, "wavenumbers_cm-1": "47 78 145 238 290 371", "to_the_nearest_spectators_Å": ["Sc1–N(l) 2.04", "Sc1–N(l) 2.04", "Sc1–N(l) 2.09"], "structure_Å": "Sc1 0.00 0.00 0.86; Br2 0.74 1.76 2.73; Sc(s) 0.53 -0.14 -1.83; Al(s) 3.21 -0.04 0.04; Al(s) -2.51 -0.06 -1.50; Al(s) 1.62 2.50 0.38; N(l) 0.28 1.50 -0.50; N(l) -1.27 -0.91 -0.47; N(l) 1.60 -0.95 -0.09"}, "notes_on_the_results": {"doubts": ["ScBr*, with the layer, moves an atom of the slab by about 2.13 Å, so it doesn't simply lie on the face as that was cut."]}, "run_times": ["a search for a fragment's layers with the learned potential PET-MAD (84 atoms): 2,096 s on 16 vCPUs (AMD EPYC).", "anneals by molecular dynamics, and relaxations with a learned potential, and not DFT (78 atoms): 78 s on one shared H100.", "relaxations with a learned potential, and not DFT, 2 runs (78 to 80 atoms): 1 to 2 s each on one shared H100.", "rev-vdW-DF2 relaxation of a slab in our DFT code, 9 runs (78 to 80 atoms): 49 to 209 s each on 16 vCPUs (AMD EPYC, Intel Xeon).", "rev-vdW-DF2 single point on a slab in our DFT code, with a search for lower electronic states, 5 runs (78 to 80 atoms): 13 to 249 s each on 16 vCPUs (AMD EPYC, Intel Xeon).", "a search for a fragment's poses with the learned potential PET-MAD (66 atoms): 123 s on 16 vCPUs (AMD EPYC).", "a search for a fragment's poses among spectators with the learned potential PET-MAD (80 atoms): 415 s on 16 vCPUs (Intel Xeon).", "r²SCAN+rVV10 single point on a slab in our DFT code, with a search for lower electronic states, 2 runs (78 to 80 atoms): 238 to 250 s each on 16 vCPUs (Intel Xeon).", "optB88-vdW single point on a slab in our DFT code, with a search for lower electronic states, 2 runs (78 to 80 atoms): 49 to 77 s each on 16 vCPUs (Intel Xeon).", "RPBE single point on a slab in our DFT code, with a search for lower electronic states, 2 runs (78 to 80 atoms): 21 to 22 s each on 16 vCPUs (AMD EPYC).", "rev-vdW-DF2 force constants of an adsorbate by finite differences in our DFT code (80 atoms): 114 s on 16 vCPUs (AMD EPYC)."]}